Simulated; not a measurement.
{"subject": "a clean grain boundary", "material": "Ir (fcc)", "boundary": "Σ11 (995)/(-3 -3 13)[1-10] asymmetric tilt boundary", "method": "Plane-wave PAW DFT in our DFT code, at 0 K, without vibrations or spin–orbit coupling. The cell is a periodic bicrystal of 108 atoms, with two equivalent boundaries about 15 Å apart. r²SCAN relaxed its atoms (to 0.01 eV/Å, from a shaken start in place of the program's test for saddles) and its third vector, with the other two held at r²SCAN's bulk lattice. The boundary's energy is the bicrystal's excess over the perfect crystal, on the same k-points in the plane. The work of separation is the energy to part one boundary into two faces in the same repeat, so it has no plastic work and no larger reconstruction. The faces are as the cut leaves them, and may keep part of the boundary. r²SCAN relaxed the faces on a coarser mesh, and their energy is on the bicrystal's. The values in PBEsol and RPBE are single points on r²SCAN's structures, scaled evenly to each method's own bulk volume. The bicrystal's mesh has 64 k-points, a Gaussian smearing of 0.15 eV is extrapolated to none, and the smooth cutoff's middle is 570 eV in r²SCAN, 450 eV in PBEsol and 450 eV in RPBE. The search for lower electronic states was on for these energies.", "search": "Potentials only proposed the structures. 2,281 trials, many with annealing, varied the grains' slide and the boundary's number of atoms, in repeats of up to 2 coincidence cells. Most ran on the learned potential NEP89, and the learned potential PET-MAD ranked the best. The first two searches, which were independent, ended on the same energy. r²SCAN relaxed 3 candidates, and this is the lowest that ended soundly, or the simplest within 0.003 J/m² plus 0.7% of it. The cut is the weakest that the potential found among 80 flat and wavy ones, with the two weakest compared in r²SCAN.", "lab_check": "This sort missed its lab check, of clean boundaries in metals. The median of three of our higher-energy boundaries stood for a polycrystal. The energies were measured hot, and ours are at 0 K. Works of separation are unchecked.", "our_tests": "These are of samples from all our crystals. Of 62 boundaries searched again, about three times as long and from other seeds, 4 fell by 3 to 5% in energy and no other by over 1%. In 30, grains 1.7 times as thick changed the energy by 1.3% on average (at most 6.5%), and the excess volume by 0.03 Å (10% of its mean). Relaxing 13 again, with no symmetry and the program's own tolerances and test for saddles, left 12 within 0.5%, while one grain of the other transformed. On six, VASP's r²SCAN was within 3% of our DFT code's in the work of separation, and in the energy within 4%, or 0.003 J/m² for a twin of 0.02.", "geometry": {"disorientation_deg": 50.5, "lower_grain's_directions": {"x": "[1-10]", "y": "[5 5 -18]"}, "r²SCAN_lattice_constants_A": [3.845, 3.845, 3.845], "in_series": ["the misorientation of the (113) twin, on other planes through [1-10], at 43.3° (the plane's inclination to (113))"]}, "boundary_energy_J_m2": {"r²SCAN": 1.356, "PBEsol": 1.459, "RPBE": 1.236}, "work_of_separation_J_m2": {"r²SCAN": 4.74, "PBEsol": 5.04, "RPBE": 3.86}, "agreement": "The methods agree on the sign of the boundary's energy, and span 16% of r²SCAN's value. The methods agree on the sign of the work of separation, and span 25% of r²SCAN's value.", "r²SCAN_form": {"about": "A bond joins atoms within 3.28 Å. An atom is disturbed if its nearest shells, of twelve or more atoms, lie, as a root mean square, over a tenth of the shortest bond from their places in either grain. A hole's radius is the distance from its middle to the nearest nucleus. Counts are for one boundary.", "excess_volume_A3_per_A2": 0.24, "repeat_in_coincidence_cells": 1, "repeat's_area_A2": 50.5, "the_boundary's_plane_is": "no mirror or glide plane", "disturbed_atoms_per_nm2": 33.6, "net_bonds_missing_per_nm2": 13.8, "bonds_cut_in_separation_per_nm2": 45.5, "shortest_distances_A": {"bicrystal": {"Ir–Ir": 2.41}, "bulk": {"Ir–Ir": 2.72}}, "roomiest_hole's_radius_A": {"bicrystal": 2.13, "bulk": 1.92}}, "r²SCAN_sites": {"about": "The 12 most disturbed of the boundary's unlike sites, and then the bulk's.", "columns": ["element", "height_over_the_boundary_A", "in_each_repeat", "bonds", "shortest_bond_A", "mean_bond_A", "voronoi_volume_A3", "bader_charge_e"], "rows": [["Ir", 0.4, 1, 11, 2.59, 2.72, 14.8, -0.01], ["Ir", 2.19, 1, 11, 2.69, 2.77, 15.8, 0.03], ["Ir", -0.7, 1, 10, 2.41, 2.7, 15.2, 0.01], ["Ir", -1.48, 1, 11, 2.72, 2.74, 15.4, 0.02], ["Ir", -3.11, 1, 10, 2.41, 2.66, 14.5, -0.01], ["Ir", 1.49, 1, 11, 2.53, 2.77, 15.4, -0.01], ["Ir", 2.0, 1, 11, 2.59, 2.66, 13.8, -0.04], ["Ir", -1.87, 1, 11, 2.61, 2.7, 14.5, 0.0], ["Ir", 0.28, 1, 12, 2.59, 2.8, 15.5, 0.0], ["Ir", 0.67, 1, 11, 2.64, 2.7, 14.7, 0.0], ["Ir", -0.71, 1, 11, 2.53, 2.73, 14.8, -0.02], ["Ir", 3.14, 1, 11, 2.66, 2.72, 15.2, 0.0], ["Ir", "bulk", null, 12, 2.72, 2.72, 14.2, 0.0]]}, "r²SCAN_other_forms": [{"repeat_in_coincidence_cells": 1, "boundary_energy_J_m2": 1.368, "excess_volume_A3_per_A2": 0.26}, {"repeat_in_coincidence_cells": 1, "boundary_energy_J_m2": 1.388, "excess_volume_A3_per_A2": 0.27}], "r²SCAN_structure": {"about": "The relaxed bicrystal, in Cartesian Å. One boundary lies at z = 15.42, and the other at about 0.", "cell": [[2.719, 0.0, 0.0], [-1.359, 18.59, 0.0], [1.359, -6.36, 30.849]], "atoms": ["Ir 0.00 5.72 0.04", "Ir 0.00 8.34 0.69", "Ir 1.36 17.88 0.70", "Ir 1.36 1.62 1.12", "Ir 0.00 11.96 1.46", "Ir 0.00 3.85 1.85", "Ir 1.36 14.31 2.04", "Ir 1.36 6.20 2.33", "Ir 0.00 16.58 2.61", "Ir 0.00 8.45 3.10", "Ir 2.72 0.30 3.15", "Ir 1.36 10.73 3.47", "Ir 1.36 2.58 3.76", "Ir 0.00 13.03 3.99", "Ir 0.00 4.89 4.34", "Ir 1.36 15.32 4.60", "Ir 1.36 7.14 4.96", "Ir 1.36 -0.99 5.14", "Ir 0.00 9.46 5.49", "Ir 2.72 1.28 5.73", "Ir 1.36 11.75 5.99", "Ir 1.36 3.57 6.29", "Ir 0.00 14.04 6.55", "Ir 0.00 5.85 6.92", "Ir 1.36 16.31 7.13", "Ir 1.36 8.14 7.43", "Ir 1.36 0.00 7.71", "Ir 0.00 10.45 7.98", "Ir 2.72 2.28 8.28", "Ir 1.36 12.74 8.49", "Ir 1.36 4.55 8.87", "Ir 0.00 15.02 9.12", "Ir 0.00 6.84 9.42", "Ir 2.72 -1.28 9.68", "Ir 1.36 9.13 9.92", "Ir 1.36 0.99 10.27", "Ir 0.00 11.45 10.45", "Ir 2.72 3.27 10.81", "Ir 1.36 13.70 11.07", "Ir 1.36 5.56 11.42", "Ir 0.00 16.01 11.65", "Ir 0.00 7.86 11.94", "Ir 2.72 -0.30 12.26", "Ir 1.36 10.14 12.31", "Ir 1.36 2.01 12.80", "Ir 0.00 12.39 13.08", "Ir 2.72 4.28 13.37", "Ir 1.36 14.74 13.56", "Ir 1.36 6.63 13.95", "Ir 1.36 -1.62 14.29", "Ir 2.72 0.71 14.71", "Ir 1.36 10.25 14.72", "Ir 1.36 12.87 15.37", "Ir 1.36 2.90 15.42", "Ir 0.00 8.27 15.70", "Ir 2.72 5.17 15.82", "Ir 2.72 -3.12 16.09", "Ir 0.00 11.08 16.82", "Ir 2.72 -0.53 16.92", "Ir 1.36 6.68 17.43", "Ir 0.00 13.63 17.56", "Ir 2.72 2.15 17.61", "Ir 1.36 9.19 18.14", "Ir 1.36 -2.38 18.31", "Ir 2.72 4.70 18.57", "Ir 1.36 11.78 19.03", "Ir 1.36 0.26 19.06", "Ir 2.72 7.35 19.61", "Ir 1.36 14.37 19.80", "Ir 1.36 2.83 19.90", "Ir 0.00 9.90 20.40", "Ir 2.72 -1.63 20.54", "Ir 1.36 5.40 20.87", "Ir 0.00 12.49 21.24", "Ir 2.72 0.93 21.35", "Ir 1.36 8.03 21.82", "Ir 1.36 -3.53 22.02", "Ir 2.72 3.50 22.19", "Ir 1.36 10.60 22.64", "Ir 1.36 -0.95 22.79", "Ir 2.72 6.11 23.13", "Ir 1.36 13.18 23.47", "Ir 1.36 1.63 23.62", "Ir 2.72 8.73 24.07", "Ir 2.72 -2.83 24.24", "Ir 1.36 4.20 24.43", "Ir 0.00 11.30 24.91", "Ir 2.72 -0.26 25.02", "Ir 1.36 6.83 25.39", "Ir 1.36 -4.73 25.72", "Ir 2.72 2.32 25.86", "Ir 1.36 9.40 26.36", "Ir 1.36 -2.14 26.46", "Ir 2.72 4.88 26.65", "Ir 1.36 11.97 27.20", "Ir 1.36 0.45 27.23", "Ir 2.72 7.53 27.69", "Ir 2.72 -3.98 27.95", "Ir 1.36 3.04 28.12", "Ir 2.72 10.07 28.65", "Ir 2.72 -1.40 28.70", "Ir 1.36 5.55 28.83", "Ir 1.36 -5.83 29.34", "Ir 2.72 1.15 29.44", "Ir 1.36 -3.25 30.16", "Ir 2.72 7.06 30.44", "Ir 2.72 3.96 30.56", "Ir 1.36 9.33 30.84"]}, "run_times": ["search for the boundary's low forms, on the learned potential NEP89 (in LAMMPS) and the learned potential PET-MAD, 2 runs: 1,107 to 1,113 s each on 16 vCPUs (AMD EPYC).", "r²SCAN relaxation of the bulk, in our DFT code (1 atoms): 14 s on 16 vCPUs (AMD EPYC).", "r²SCAN relaxation of one form of the boundary, with single points of it and of the perfect crystal, in our DFT code, 3 runs (108 to 110 atoms): 875 to 1,812 s each on 16 vCPUs (AMD EPYC).", "r²SCAN single points of the bicrystal and the perfect crystal, in our DFT code, 3 runs (108 to 110 atoms): 3,156 to 8,649 s each on 32 vCPUs (AMD EPYC, Intel Xeon).", "search for the weakest cut, on the learned potential PET-MAD (108 atoms): 136 s on 16 vCPUs (AMD EPYC).", "r²SCAN relaxation and single point of the cleaved cell, in our DFT code, 2 runs (108 atoms): 3,819 to 3,908 s each on 32 vCPUs (AMD EPYC).", "PBEsol relaxation of the bulk, in our DFT code (1 atoms): 16 s on 16 vCPUs (AMD EPYC).", "PBEsol single points of the bicrystal and the perfect crystal, in our DFT code, in which at least one calculation stopped for want of memory: 518 s on 16 vCPUs (AMD EPYC).", "PBEsol single points of the bicrystal and the perfect crystal, in our DFT code (108 atoms): 1,575 s on 32 vCPUs (AMD EPYC).", "PBEsol single point of the cleaved cell, in our DFT code (108 atoms): 1,276 s on 32 vCPUs (AMD EPYC).", "RPBE relaxation of the bulk, in our DFT code (1 atoms): 12 s on 16 vCPUs (AMD EPYC).", "RPBE single points of the bicrystal and the perfect crystal, in our DFT code, in which at least one calculation stopped for want of memory: 595 s on 16 vCPUs (AMD EPYC).", "RPBE single points of the bicrystal and the perfect crystal, in our DFT code (108 atoms): 1,553 s on 32 vCPUs (AMD EPYC).", "RPBE single point of the cleaved cell, in our DFT code (108 atoms): 1,632 s on 32 vCPUs (AMD EPYC)."]}